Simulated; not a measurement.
{"formula": "AlTi2Te4", "space_group": "C2/m", "property": "relaxed structure and formation energy", "method": {"name": "r²SCAN", "program": "dft", "known_error": "On compounds other than oxides and halides in our tests, it missed measured formation enthalpies by 0.06 eV per atom and volumes by 1.6% on average. Its competing phases and elements may have used any of our builds. Put on one zero, their energies agreed within 0.13 meV per atom in nine of ten, but about one magnetic run in fifty ended in another state."}, "notes": ["The values with spin–orbit coupling rest on a further run, with no atom moved and the spins started along c. All the others leave it out.", "The hull is built from a list of measured and predicted phases of these elements, in the same method. Most of those were relaxed by a learned potential and then loosely by DFT, which in a few left the potential's cell as it was.", "In our tests the cohesive energies of 22 transition metals missed by 0.4 eV per atom on average, and a compound carries its elements' errors in proportion.", "The states at the Fermi level are averaged over about 0.1 eV.", "A label such as Te1 counts that element's sites, in the structure's order.", "The formation energy is relative to fcc Al, ω-Ti (lower in r²SCAN than its usual form) and trigonal Te.", "Our list of phases has no other structure of this formula, so none was compared.", "r²SCAN can give a metal moments that are too large, or that the real one lacks, and can choose the wrong order."], "values": {"formation_energy_eV_per_atom": -0.664, "energy_above_hull_meV_per_atom": 96, "cohesive_energy_eV_per_atom": 3.81, "band_gap_eV": 0.0, "states_at_fermi_level_per_eV_per_atom": 0.43, "unenhanced_sommerfeld_coefficient_mJ_per_K2_per_mol_of_atoms": 1.01, "density_g_per_cm3": 5.9, "volume_Å3_per_atom": 25.47, "magnetic_order": "ferromagnetic", "kind_of_order_is_decided_in_this_method": true, "net_moment_μB_per_formula_unit": 2.8, "formation_energy_with_spin_orbit_eV_per_atom": -0.656, "band_gap_with_spin_orbit_eV": 0.0, "states_at_fermi_level_with_spin_orbit_per_eV_per_atom": 0.43, "dimensions_of_bonding": 3, "is_polar": false, "nearest_neighbours_Å": {"Ti–Te": 2.76, "Al–Te": 2.77}, "neighbours": {"Al": "6 Te (2 at 2.77 and 4 at 2.86 Å) [AlTe₆ octahedron]", "Ti": "6 Te at 2.76 to 3.05 Å, 1 Al at 3.29 Å and 2 Ti at 3.44 Å [TiTe₆ octahedron, uneven bonds, angles 78 to 103°]", "Te1": "3 Ti (1 at 2.76 and 2 at 2.77 Å) and 1 Al at 2.77 Å", "Te2": "2 Al at 2.86 Å and 3 Ti (2 at 2.92 and 1 at 3.05 Å)"}, "shortest_distances_of_other_pairs_Å": {"Al–Al": 3.95}, "lowest_mixture_of_other_formulas": [{"formula": "Ti5Te8", "space_group": "C2/m", "share_of_atoms": 0.7, "formation_energy_eV_per_atom": -0.856, "structure_is_from": "the Materials Project"}, {"formula": "Al2Te3", "space_group": "P2_1/c", "share_of_atoms": 0.234, "formation_energy_eV_per_atom": -0.562, "structure_is_from": "the Materials Project"}, {"formula": "TiAl3", "space_group": "I4/mmm", "share_of_atoms": 0.066, "formation_energy_eV_per_atom": -0.44}], "energy_above_that_mixture_meV_per_atom": 96}, "structure": {"cell": {"a": 14.711, "b": 3.952, "c": 7.019, "beta": 119.1}, "sites": [["Al", "2a", 0, 0, 0], ["Ti", "4i", 0.2542, 0, 0.2049], ["Te", "4i", 0.1079, 0, 0.7685], ["Te", "4i", 0.365, 0, 0.7016]], "relaxed_in": "r²SCAN", "before_relaxation": {"source": "a calculated one from the Alexandria database", "space_group": "C2/m", "cell": {"a": 14.32, "b": 3.856, "c": 7.12, "beta": 117.8}, "sites": [["Al", "2a", 0, 0, 0], ["Ti", "4i", 0.2445, 0, 0.1829], ["Te", "4i", 0.1069, 0, 0.7542], ["Te", "4i", 0.3639, 0, 0.6941]]}}, "notes_on_the_results": {"notes": ["DFT reaches this structure both by itself and after a learned potential has taken the relaxation's first steps. No distortion of lower symmetry was looked for, except any that an order of spins or orbitals brings, so the crystal may be unstable against one.", "Through its 6 Te, Al shares faces with 2 Ti, edges with 2 Al, and corners with 12 Ti. Through its 6 Te, Ti shares a face with 1 Al, edges with 6 Ti, and corners with 6 Al."]}, "run_times": {"relaxation_and_ground_state": ["The learned potential PET-MAD, first guess at the structure, which DFT may not use (7 atoms): 11 s on 4 vCPUs (AMD EPYC).", "r²SCAN single point, 3 runs (7 atoms): from 5 s (48 k-points, spin-polarised) to 13 s (240 k-points, light settings) on 4 vCPUs (AMD EPYC), summing to 24 s.", "r²SCAN single point, 16 runs (spin-polarised): from 6 s (7 atoms, 240 k-points, light settings) to 24 s (14 atoms, 256 k-points) on 16 vCPUs (AMD EPYC), summing to 3.1 min.", "r²SCAN relaxation, 3 runs (spin-polarised): from 12 s (7 atoms, 96 k-points, 6 steps) to 62 s (14 atoms, 256 k-points, 7 steps) on 16 vCPUs (AMD EPYC), summing to 92 s.", "r²SCAN single point with band energies (7 atoms, 512 k-points, bands at 372 k-points, spin-polarised): 20 s on 16 vCPUs (AMD EPYC).", "r²SCAN single point with density of states (7 atoms, 108 k-points, 864-point k-mesh for the density of states, spin-polarised): 10 s on 16 vCPUs (AMD EPYC).", "r²SCAN+SOC single point with density of states (7 atoms, 108 k-points, 864-point k-mesh for the density of states): 39 s on 16 vCPUs (AMD EPYC).", "Together these used 95 vCPU-minutes."]}}